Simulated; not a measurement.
{"formula": "K2CuGeBr5", "space_group": "Cmc2_1", "property": "band gap", "method": {"name": "HSE06, without phonons or spin–orbit coupling, but for the values that name the coupling", "program": "dft", "known_error": "In our tests on 80 compounds of Cu or Ag, HSE06 missed the measured gap by 0.35 eV on average, and was usually too narrow."}, "notes": ["The remaining notes are on the crystal's structure and ground state.", "r²SCAN binds monovalent Cu in halides too weakly against divalent Cu and the metal, by 0.3 to 0.5 eV for each Cu atom in our tests against measurement. So it makes the real CuCl, CuBr and CuI unstable, and halides with less Cu too stable."], "values": {"band_gap_eV": 2.52, "gap_type": "direct", "valence_top_at": "Γ", "conduction_bottom_at": "Γ", "least_direct_gap_eV": 2.52, "band_gap_with_spin_orbit_eV": 2.49}, "structure": {"cell": {"a": 4.165, "b": 18.546, "c": 13.309}, "sites": [["K", "4a", 0, 0.1146, 0], ["K", "4a", 0, 0.1267, 0.3761], ["Cu", "4a", 0, 0.4683, 0.2441], ["Ge", "4a", 0, 0.2041, 0.68], ["Br", "4a", 0, 0.0397, 0.6568], ["Br", "4a", 0, 0.2924, 0.0367], ["Br", "4a", 0, 0.3032, 0.326], ["Br", "4a", 0, 0.3458, 0.6868], ["Br", "4a", 0, 0.5014, 0.4158]], "relaxed_in": "r²SCAN+rVV10", "starting_structure": "a calculated one from the Alexandria database"}, "ground_state": {"method": "r²SCAN+rVV10", "program": "dft", "energy_above_hull_meV_per_atom": 22, "band_gap_eV": 1.34, "magnetic_order": "none"}, "notes_on_the_results": {"notes": ["The gap with spin–orbit coupling is HSE06's, less the 0.03 eV that the coupling takes from the gap in r²SCAN on this structure."]}, "run_times": {"this_property": ["HSE06 single point with band energies (18 atoms, 40 k-points, bands at 2 k-points): 54 s on 32 vCPUs (Intel Xeon).", "r²SCAN single point, 2 runs (18 atoms): 22 s (20 k-points) and 55 s (80 k-points) on 4 vCPUs (Intel Xeon).", "r²SCAN single point with band energies (18 atoms, 20 k-points, bands at 48 k-points): 34 s on 16 vCPUs (Intel Xeon).", "r²SCAN single point with band energies (18 atoms, 20 k-points, bands at 4 k-points): 18 s on 4 vCPUs (Intel Xeon).", "r²SCAN+SOC single point with band energies (18 atoms, 20 k-points, with a search for the band edges over many further k-points): 2.0 min on 16 vCPUs (Intel Xeon).", "Together these used 77 vCPU-minutes.", "Of these, the runs added for a study of the band edges with spin–orbit coupling (methods run: r²SCAN, r²SCAN+SOC) used 48 vCPU-minutes.", "A calculation may also rest on runs that weren't added for it."]}}